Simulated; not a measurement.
{"formula": "K5Na3Mo4O16", "space_group": "P1", "property": "point defect", "of": {"defect": "Mg on Na's site", "site": ["Na", "1a", 0.705, 0.3585, 0.082]}, "method": {"name": "DD-RSH-CAM supercell at one k-point, with the atoms held where r²SCAN left them after a search in PBEsol, and corrected for its size", "program": "VASP 6.6.1, with our DFT code for the band gap and the permittivities, and pydefect 0.10.1 for the correction", "known_error": "Seventeen donors' levels were 0.19 eV from measured ones on average, but the six deeper than 0.1 eV were 0.4 off and the worst 1.7."}, "notes": ["Charges from +1 to −1 were calculated, in a supercell of 84 atoms whose images lie 10.2 Å apart. There, at one mean-value k-point, away from Γ, VASP relaxed twelve defect structures with PBEsol, and then, with r²SCAN, the best at each charge that the defect held. A relaxation stops, often at its first step in the second functional, once it is predicted to gain under 4 meV more in the first or 8 meV in the second, and that gain is counted. One that runs out of steps may have up to 50 meV left. The size correction (after Kumagai and Oba) uses a static permittivity of 6.0 to 8.2 by axis. Of three sites it is on the one that is lowest at a charge of +1, by 0.05 and 0.30 eV in PBEsol. Its other charges were started only there, and on another site its levels may differ.", "VASP then ran DD-RSH-CAM on four of the defect's structures and on the perfect cell, with the atoms held. Those are the states that were stable in r²SCAN or might become so, and the hybrid hasn't tested any other charge. The valence-band top is the perfect cell's highest level, moved by r²SCAN's step from its k-point to the true top, and the gap of 8.5 eV is DD-RSH-CAM's by our DFT code. DD-RSH-CAM's share of exact exchange falls from 100% at short range to 37% at long range, which is the inverse of the crystal's electronic permittivity, and is half way between at 0.4 Å. Where a band edge is made of d levels whose shell isn't full, DD-RSH-CAM's gap can be far too wide: by 1 to 3 eV in the monoxides from MnO to NiO (Liu et al., 2020, J. Phys.: Condens. Matter 32, 015502). In our tests it is 0.7 eV too wide in TiO₂, whose shell is empty, and in LiCoO₂, whose cobalt has no moment, it is 6.5 eV where HSE06 gives 4.2.", "The remaining notes are on the crystal's structure and ground state.", "In a wide-gap oxide of Ti, V, Nb, Ta, Mo or W, the gap in r²SCAN is typically 0 to 15% below the measured edge of absorption, by our tests."], "caution": "Some of these results are doubtful; see the notes after them.", "values": {"stable_charges": null, "transition_levels": null}, "structure": {"cell": {"a": 5.924, "b": 5.942, "c": 15.027, "alpha": 90.99, "beta": 89.56, "gamma": 119.13}, "sites": [["K", "1a", 0, 0, 0], ["K", "1a", 0.092, 0.0808, 0.4989], ["K", "1a", 0.4081, 0.7124, 0.1714], ["K", "1a", 0.6388, 0.3052, 0.8316], ["K", "1a", 0.7844, 0.4251, 0.3357], ["Na", "1a", 0.3369, 0.6683, 0.6787], ["Na", "1a", 0.705, 0.3585, 0.082], ["Na", "1a", 0.725, 0.3771, 0.5894], ["Mo", "1a", 0.0089, 1.0139, 0.7227], ["Mo", "1a", 0.0715, 0.0484, 0.2226], ["Mo", "1a", 0.3383, 0.6676, 0.9411], ["Mo", "1a", 0.4262, 0.7346, 0.4535], ["O", "1a", 0.0015, 0.5327, 0.9578], ["O", "1a", 0.0516, 0.1085, 0.8353], ["O", "1a", 0.1559, 0.5929, 0.5263], ["O", "1a", 0.3021, 0.225, 0.6675], ["O", "1a", 0.3169, 0.6342, 0.3435], ["O", "1a", 0.4117, 0.202, 0.2104], ["O", "1a", 0.4311, 0.7103, 0.8283], ["O", "1a", 0.4519, 0.4808, 0.9964], ["O", "1a", 0.4876, 0.973, -0.0041], ["O", "1a", 0.5732, 0.0733, 0.4673], ["O", "1a", 0.6389, 0.6221, 0.4865], ["O", "1a", 0.7585, 0.0526, 0.6735], ["O", "1a", 0.9464, 0.6915, 0.7081], ["O", "1a", 0.9367, 0.7466, 0.1657], ["O", "1a", 0.9529, 0.2314, 0.1678], ["O", "1a", 0.9652, 0.994, 0.3335]], "relaxed_in": "r²SCAN", "starting_structure": "a calculated one from the Materials Project"}, "ground_state": {"method": "r²SCAN", "program": "our DFT code", "energy_above_hull_meV_per_atom": 6, "magnetic_order": "none"}, "notes_on_the_results": {"notes": ["Its levels in DD-RSH-CAM aren't settled, since not every run finished soundly.", "Counting from the valence-band top, the study from r²SCAN's energies, in HSE06's gap of 5.9 eV, has (+1/0) at 4.12 eV. That puts (+1/0) 1.76 eV below HSE06's conduction-band bottom. That study's energy at a charge of 0 isn't plain r²SCAN's, whose self-interaction tends to spread a carrier. The trapped electron's energy is taken from its orbital, as calculated in the same structure without that carrier.", "These further numbers aren't settled. By DD-RSH-CAM's own states, at +1, 0 and −1, (+1/0) lies 1.94 eV below the conduction-band bottom.", "The remaining notes are on the crystal's structure and ground state.", "The crystal's relaxation moved far from the starting structure."]}, "run_times": {"this_property": ["Our DFT code, r²SCAN DFPT permittivity and Born charges with their ground state (28 atoms, 24 k-points, further k-points of its own for the field's response): 16 s on 16 vCPUs (AMD EPYC).", "Our DFT code, RPA@r²SCAN dielectric matrix at one q-point with its ground state (28 atoms, 4 k-points, 1,927 empty bands, 150 eV screening cutoff): 2.5 min on 16 vCPUs (AMD EPYC).", "Our DFT code, DD-RSH-CAM single point (28 atoms, 12 k-points): 3.9 min on 16 vCPUs (Intel Xeon).", "Our DFT code, DD-RSH-CAM's screened stand-in single point with band energies (28 atoms, 12 k-points, bands at 3 k-points): 7.7 min on 16 vCPUs (Intel Xeon).", "Our DFT code, r²SCAN single point (28 atoms, 24 k-points): 16 s on 16 vCPUs (Intel Xeon).", "Our DFT code, HSE06 single point with band energies (28 atoms, 12 k-points, bands at 3 k-points): 3.5 min on 16 vCPUs (Intel Xeon).", "Our DFT code, r²SCAN single point with band energies (28 atoms, 50 k-points, bands at 4 k-points): 12 s on 16 vCPUs (AMD EPYC).", "Our DFT code, r²SCAN DFPT Γ-point phonons, permittivity and Born charges with their ground state (28 atoms, 24 k-points, further k-points of its own for the field's response): 89 s on 16 vCPUs (AMD EPYC).", "pydefect, finite-size charge corrections, 20 runs: 2 to 5 s each on 4 vCPUs, summing to 53 s.", "Its runs, timed or not, include those on the perfect crystal, and the semilocal search for the defect's structures."]}}